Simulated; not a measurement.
{"series": "Guests making the same hops into vacancies of amorphous Mo₂C, in which only the guest changes", "guest": "P", "host": "amorphous Mo₂C", "what": "One P atom on a site of Mo, hopping into a vacancy of that site's element beside it. A real glass needn't diffuse by vacancies, which can close up, above all when it's warm.", "method": "Plane-wave PAW DFT in our DFT code, in neutral cells at the host's own lattice, with a Gaussian smearing of 0.1 eV and no vibrational terms. r²SCAN relaxed the atoms to about 0.025 eV/Å, and ran climbing-image elastic bands to 0.06, at the one k-point (¼, ¼, ¼) and without the program's default test that a top has only one unstable direction. Its energies are single points with a search for lower electronic states, on a shifted 2×2×2 mesh, with a smooth cutoff centred on 510 eV, and are extrapolated to no smearing. PBEsol and RPBE have the same structures, scaled to the host's volume in that functional, with no relaxation or search of their own, so a very low barrier can come out negative. They start from r²SCAN's state, or for a foreign guest from V to Ni afresh, with a moment on it.", "search": "The learned potential PET-MAD-S 1.6 tried 24 random vacancies, each with up to three of its nearest like atoms. 24 stayed open at both ends of a hop with a barrier, and each took its easiest such hop. r²SCAN ran 12 of them for the host's own atom, and these are among those that it confirmed. So they aren't a fair sample of all its sites, and probably favour that atom over a guest. A guest starts from that atom's band. The potential also relaxed three bowed paths for it, and r²SCAN ran the lowest that went another way, if that was about as low. Other neighbours' hops, and the vacancy's way back round the guest, weren't tried.", "definitions": "The substitution energy is that of exchanging a host atom for the guest, with both elements as reservoirs. It and the binding count from any lower state to which the host relaxed once its atom was put back (host_settled_by_eV). A vacancy's formation energy is against its own element too. The binding is positive where the guest makes the vacancy cheaper to form. The barrier is the path's top over its start. The activation over the host's own atom is the guest's barrier, less that atom's on the same hop and less the binding. An element's reference is its crystal, relaxed in each functional: black P, which swells by over 30% in RPBE; body-centred cubic Mo. A rate is (kT/h) exp(−barrier/kT), with that prefactor assumed, for a guest that is already at the start. It ignores the hop back, and so is no rate of diffusion. Neighbours lie within 0.45 Å of the sum of the two covalent radii. Charges and volumes are Bader's, and are null where the program warned of unstable basins at or beside the guest, and for Be, whose charges proved erratic. Moments are Hirshfeld's, and in a host that is otherwise no magnet a small one on the cell alone may be an artefact. atoms_near lists those within 3.6 Å of the guest, by their x, y and z from it in Å. band is at the one k-point, and gives each image's distance of the guest from its start in Å, and its energy in eV. Of the other bands, an unfinished one was usually stopped as too high, so its top is no saddle, and one to no well ends under 0.05 eV below its top. band's_warnings are the program's own codes. estimated_change_at_a_relaxed_volume_eV comes from the pressures and the bulk modulus, and isn't included in any value.", "lab_check": "This sort of host hasn't been checked. In metallic glasses, changes between guests in the main method's mean activation over the host's own atom missed those in measured activation energies of diffusion by 105% of their size.", "known_errors": "Sites differ, and one guest's barriers in one host scatter by a median 60% of their mean. A missed path leaves a barrier too high. Twice as many bowed paths from another seed moved 48 barriers by a mean of 0.000 eV (0.0% of their mean size). Going from the one k-point to the mesh moved 1309 barriers of voids and vacancies by a mean of 0.05 eV (5% of their mean size), and a 3×3×3 mesh then moved 16 voids' barriers by a mean of 0.02 eV (1% of their mean size). VASP's r²SCAN, on the same structures, differed from 23 barriers by a mean of 0.005 eV (0.5% of their mean size). The test of a top's order left 13 voids' barriers unchanged, 12 of them in metallic glasses. Three more, in trial cells of nitrides, gave no comparison, as the repeat found a lower start. No larger cell was tried.", "the_host": {"cells": "3 periodic cells with no surface, chosen from four or five for a low energy and no strong Bragg peak, though so small a cell can be partly ordered or demixed. Learned potentials quenched them from the melt (NEP89, under 1 GPa, at about 40 and 200 K/ps). The learned PET-MAD-S 1.6 annealed each briefly and kept whichever of 470 or more local disturbances, swaps of unlike atoms among them, lowered it, and r²SCAN relaxed it to about zero stress. Such a glass can still settle further, and a deposited film can be more porous, less pure or crystalline.", "atoms_in_a_cell": {"C": 36, "Mo": 72}, "in_r²SCAN_without_spin": {"density_g_cm3": 9.02, "one_cell's_rough_bulk_modulus_GPa": 280, "states_at_the_Fermi_level_per_eV_and_atom": 0.53, "mean_Bader_charges_e": {"C": -1.48, "Mo": 0.74}}}, "over_the_hops": {"on_Mo_sites": {"substitution_energy_eV": {"count": 4, "mean": {"r²SCAN": -0.39, "PBEsol": -0.49, "RPBE": -0.3}, "r²SCAN's_range": [-1.25, 0.93], "r²SCAN's_standard_error": 0.47, "methods'_agreement_beyond_0.05_eV": {"on_each_member's_sign": {"agree": 4, "disagree": 0}, "on_each_pair's_order": {"agree": 6, "disagree": 0}}}, "activation_over_the_host's_own_atom_eV": {"count": 3, "mean": {"r²SCAN": 0.62, "PBEsol": 0.71, "RPBE": 0.62}, "r²SCAN's_range": [-0.83, 1.4], "r²SCAN's_standard_error": 0.72, "methods'_agreement_beyond_0.05_eV": {"on_each_member's_sign": {"agree": 3, "disagree": 0}, "on_each_pair's_order": {"agree": 2, "disagree": 1}}}}}, "hops": [{"hop": 1, "cell": 1, "between_sites_of": "Mo", "doubts": ["Some of these results are doubtful; see the notes after them."], "substitution_energy_eV": {"r²SCAN": -1.25, "PBEsol": -1.36, "RPBE": -1.11}, "activation_over_the_host's_own_atom_eV": {"r²SCAN": 1.4, "PBEsol": 1.36, "RPBE": 1.31}, "barrier_of_the_host's_own_atom_eV": {"r²SCAN": 0.32, "PBEsol": 0.25, "RPBE": 0.34}, "vacancy's_formation_energy_with_no_guest_eV": {"r²SCAN": 1.56, "PBEsol": 1.97, "RPBE": 1.5}, "in_r²SCAN": {"with_no_vacancy": {"distance_from_the_site_Å": 0.4, "neighbours": {"Mo": {"count": 7, "shortest_Å": 2.41, "mean_Å": 2.54}}, "charge_e": -0.98, "volume_Å³": 15.9, "moment_μB": 0.0}, "at_the_start": {"neighbours": {"Mo": {"count": 7, "shortest_Å": 2.41, "mean_Å": 2.6}}, "charge_e": -0.89, "volume_Å³": 18.0, "moment_μB": 0.0, "atoms_near": "Mo 1.89 -1.48 0.25; Mo -0.26 1.94 -1.59; Mo -1.87 -0.37 -1.66; Mo 1.56 -0.10 -2.01; C 0.68 1.21 2.15; Mo -1.03 -2.38 0.50; Mo 0.22 -0.93 2.59; Mo 1.63 2.28 0.37; C -2.74 -1.32 -0.06; Mo 2.59 0.45 2.28; Mo -2.80 -0.52 2.01; C -1.79 2.99 -0.57; C 2.23 -2.22 -1.68"}, "at_the_top": {"neighbours": {"C": {"count": 1, "shortest_Å": 1.81, "mean_Å": 1.81}, "Mo": {"count": 4, "shortest_Å": 2.53, "mean_Å": 2.73}}, "charge_e": 0.17, "volume_Å³": 16.5, "moment_μB": 0.0, "atoms_near": "C 1.34 -0.13 1.21; Mo 0.47 0.67 -2.39; C -1.13 1.81 -1.44; Mo 2.41 1.05 -0.46; Mo -1.91 -1.67 1.13; Mo 0.17 2.92 -0.34; Mo 0.99 -2.27 1.90; Mo 1.59 2.02 1.81; Mo -1.07 -1.55 -2.57; C -1.83 -2.50 -0.90; C -2.52 1.67 1.36; Mo 0.53 0.17 3.32; C -0.80 -1.42 2.95; Mo -2.55 0.80 -2.37"}, "moving_most_across_the_top": "the guest", "at_the_end": {"neighbours": {"C": {"count": 1, "shortest_Å": 1.81, "mean_Å": 1.81}, "Mo": {"count": 5, "shortest_Å": 2.55, "mean_Å": 2.74}}, "charge_e": 0.11, "volume_Å³": 16.4, "moment_μB": 0.0}, "jump_Å": 1.88, "neighbours_left_behind": 5, "other_atoms_that_moved_over_1_Å": [], "band": [[0.0, 0.0], [0.3, 0.03], [0.6, 0.26], [0.9, 0.63], [1.3, 0.94], [1.6, 1.18], [1.9, 1.14]], "moved_with_spin": false, "rise_in_the_cell's_pressure_from_start_to_top_GPa": -0.41, "estimated_change_at_a_relaxed_volume_eV": {"barrier": -0.02}}, "notes_on_the_results": {"doubts": ["The end lies under 0.05 eV below the top, on the band or in the single points, so the guest may fall straight back."]}}, {"hop": 2, "cell": 1, "between_sites_of": "Mo", "no_binding": "The guest's places with and without the vacancy are 1.1 Å apart, so the difference between two sites might count as binding.", "doubts": ["Some of these results are doubtful; see the notes after them."], "substitution_energy_eV": {"r²SCAN": 0.93, "PBEsol": 1.02, "RPBE": 1.04}, "barrier_of_the_host's_own_atom_eV": {"r²SCAN": 1.57, "PBEsol": 1.57, "RPBE": 1.57}, "vacancy's_formation_energy_with_no_guest_eV": {"r²SCAN": 2.3, "PBEsol": 2.8, "RPBE": 2.22}, "in_r²SCAN": {"with_no_vacancy": {"distance_from_the_site_Å": 0.7, "neighbours": {"Mo": {"count": 7, "shortest_Å": 2.46, "mean_Å": 2.56}}, "charge_e": -0.87, "volume_Å³": 15.5, "moment_μB": 0.0}, "at_the_start": {"neighbours": {"C": {"count": 1, "shortest_Å": 1.84, "mean_Å": 1.84}, "Mo": {"count": 4, "shortest_Å": 2.42, "mean_Å": 2.56}}, "charge_e": 0.04, "volume_Å³": 16.2, "moment_μB": 0.0, "atoms_near": "C -1.29 1.20 -0.51; Mo -1.11 1.15 1.82; Mo -1.89 -0.80 -1.29; Mo 1.47 1.82 0.92; C 1.89 -1.21 1.75; C -1.00 -0.99 2.53; Mo 2.88 -0.37 0.11; C -0.29 -2.05 -2.16; C 2.63 1.54 -0.77; Mo -2.77 -0.96 1.26; Mo -0.69 -3.18 -0.42; Mo -0.85 3.28 -0.40; Mo 0.77 0.26 3.36; Mo 1.90 -2.24 -2.03"}, "at_the_top": {"neighbours": {"C": {"count": 1, "shortest_Å": 1.77, "mean_Å": 1.77}, "Mo": {"count": 5, "shortest_Å": 2.39, "mean_Å": 2.69}}, "charge_e": 0.22, "volume_Å³": 16.6, "moment_μB": 0.0, "atoms_near": "C -1.62 0.72 0.09; Mo 1.47 1.52 1.10; Mo -1.84 -1.08 -1.15; Mo -1.08 0.91 2.13; C 2.62 1.23 -0.58; Mo -0.88 2.90 -0.19; Mo 2.95 -0.68 0.30; C 1.90 -1.50 1.89; C -0.97 -1.25 2.69; C -0.30 -2.40 -2.01; Mo -2.71 -1.16 1.43; C -0.37 0.81 -3.42; Mo -2.13 1.37 -2.46; Mo -0.70 -3.48 -0.23"}, "moving_most_across_the_top": "C, 1.8 Å from the guest", "at_the_end": {"neighbours": {"C": {"count": 1, "shortest_Å": 1.78, "mean_Å": 1.78}, "Mo": {"count": 5, "shortest_Å": 2.43, "mean_Å": 2.58}}, "charge_e": 0.07, "volume_Å³": 16.5, "moment_μB": 0.0}, "jump_Å": 1.22, "neighbours_left_behind": 1, "other_atoms_that_moved_over_1_Å": ["C 1.3"], "band": [[0.0, 0.0], [0.2, 0.12], [0.3, 0.34], [0.6, 0.12], [0.9, -0.2], [1.1, -0.48], [1.2, -0.55]], "other_bands'_tops_eV": ["0.34"], "moved_with_spin": false, "rise_in_the_cell's_pressure_from_start_to_top_GPa": 0.35, "estimated_change_at_a_relaxed_volume_eV": {"barrier": 0.0}}, "notes_on_the_results": {"doubts": ["At the end, the guest lies over 1 Å from its place in the hop of the host's own atom."]}}, {"hop": 3, "cell": 2, "between_sites_of": "Mo", "doubts": ["Some of these results are doubtful; see the notes after them."], "substitution_energy_eV": {"r²SCAN": -0.52, "PBEsol": -0.64, "RPBE": -0.49}, "activation_over_the_host's_own_atom_eV": {"r²SCAN": -0.83, "PBEsol": -0.64, "RPBE": -0.76}, "barrier_of_the_host's_own_atom_eV": {"r²SCAN": 0.85, "PBEsol": 0.68, "RPBE": 0.78}, "vacancy's_formation_energy_with_no_guest_eV": {"r²SCAN": 2.46, "PBEsol": 2.88, "RPBE": 2.36}, "in_r²SCAN": {"with_no_vacancy": {"distance_from_the_site_Å": 0.4, "neighbours": {"Mo": {"count": 7, "shortest_Å": 2.51, "mean_Å": 2.62}}, "charge_e": -0.89, "volume_Å³": 16.2, "moment_μB": 0.0}, "at_the_start": {"neighbours": {"Mo": {"count": 7, "shortest_Å": 2.48, "mean_Å": 2.67}}, "charge_e": -0.82, "volume_Å³": 18.0, "moment_μB": 0.0, "atoms_near": "Mo 1.66 -1.84 -0.17; Mo -0.16 2.25 -1.11; Mo -2.45 0.08 0.62; Mo 1.23 -0.52 2.18; C -0.77 0.15 2.55; Mo 1.52 0.05 -2.28; C 2.67 0.08 -0.62; Mo 1.35 2.15 1.43; Mo -1.23 -1.92 1.83; C -0.24 1.20 -2.96; Mo -2.20 0.53 -2.31; Mo -1.23 2.31 2.17; C -3.17 -0.84 -1.08; C -0.14 3.43 0.74"}, "at_the_top": {"neighbours": {"Mo": {"count": 5, "shortest_Å": 2.41, "mean_Å": 2.6}}, "charge_e": -0.81, "volume_Å³": 19.6, "moment_μB": 0.0, "atoms_near": "Mo 2.02 -1.29 -0.19; Mo -2.29 0.59 0.60; Mo 1.42 0.10 2.15; Mo -1.06 -1.39 1.93; C -0.48 0.69 2.69; C 2.84 0.67 -0.55; Mo 1.79 0.62 -2.30; Mo -1.91 1.06 -2.31; C -3.00 -0.25 -1.10; Mo 0.02 3.03 -1.28; Mo -0.02 -3.33 -0.12; C 0.08 1.74 -2.92; Mo 1.73 2.76 1.43"}, "moving_most_across_the_top": "the guest", "at_the_end": {"neighbours": {"Mo": {"count": 6, "shortest_Å": 2.45, "mean_Å": 2.64}}, "charge_e": -0.75, "volume_Å³": 18.4, "moment_μB": 0.0}, "jump_Å": 1.51, "neighbours_left_behind": 3, "other_atoms_that_moved_over_1_Å": ["C 1.1"], "band": [[0.0, 0.0], [0.0, 0.03], [0.2, 0.11], [0.6, 0.35], [1.1, 0.15], [1.4, 0.04], [1.4, -0.16], [1.4, -0.2], [1.5, -0.15]], "band's_warnings": ["neb_end_point"], "other_bands'_tops_eV": ["0.35"], "moved_with_spin": false, "rise_in_the_cell's_pressure_from_start_to_top_GPa": 0.07, "estimated_change_at_a_relaxed_volume_eV": {"barrier": 0.0}}, "notes_on_the_results": {"doubts": ["At the start, a host atom lies over 1 Å from its place in the hop of the host's own atom.", "At the end, the guest lies over 1 Å from its place in the hop of the host's own atom."]}}, {"hop": 4, "cell": 3, "between_sites_of": "Mo", "substitution_energy_eV": {"r²SCAN": -0.73, "PBEsol": -0.97, "RPBE": -0.66}, "activation_over_the_host's_own_atom_eV": {"r²SCAN": 1.28, "PBEsol": 1.41, "RPBE": 1.31}, "barrier_of_the_host's_own_atom_eV": {"r²SCAN": 0.75, "PBEsol": 0.71, "RPBE": 0.61}, "vacancy's_formation_energy_with_no_guest_eV": {"r²SCAN": 1.33, "PBEsol": 1.71, "RPBE": 1.27}, "in_r²SCAN": {"with_no_vacancy": {"distance_from_the_site_Å": 0.7, "neighbours": {"Mo": {"count": 8, "shortest_Å": 2.37, "mean_Å": 2.59}}, "charge_e": -0.98, "volume_Å³": 15.2, "moment_μB": 0.0}, "at_the_start": {"neighbours": {"Mo": {"count": 8, "shortest_Å": 2.38, "mean_Å": 2.59}}, "charge_e": -1.01, "volume_Å³": 15.6, "moment_μB": 0.0, "atoms_near": "Mo -1.34 0.12 -1.96; Mo 1.51 -1.61 0.92; Mo -2.06 0.75 1.19; Mo -0.20 2.44 -0.71; Mo -1.57 -2.07 -0.11; Mo 0.77 -1.92 -1.66; Mo 2.47 0.85 0.46; C 2.49 -0.82 -0.94; C -0.60 0.79 2.74; C 1.29 2.53 0.89; Mo 1.82 0.66 -2.34; Mo -0.69 -1.22 2.77; C -2.46 -1.34 1.65; C -2.95 -1.22 -1.39"}, "at_the_top": {"neighbours": {"C": {"count": 1, "shortest_Å": 1.77, "mean_Å": 1.77}, "Mo": {"count": 4, "shortest_Å": 2.32, "mean_Å": 2.48}}, "charge_e": 0.1, "volume_Å³": 15.2, "moment_μB": 0.0, "atoms_near": "C -1.33 0.55 1.04; Mo 1.85 0.45 -1.33; Mo -1.37 -1.65 1.06; Mo 0.72 -2.10 -0.90; C 0.80 2.25 -1.12; Mo -2.70 0.41 -0.58; C 0.29 -2.91 1.05; Mo -1.40 2.64 1.04; Mo -0.49 0.72 3.08; Mo 1.13 -1.72 2.56; C 1.67 -1.17 -2.65; Mo -0.83 2.14 -2.51; Mo 3.29 -1.05 0.56; C -3.16 -1.61 -0.09; Mo 2.21 2.76 0.37"}, "moving_most_across_the_top": "the guest", "at_the_end": {"neighbours": {"C": {"count": 1, "shortest_Å": 2.03, "mean_Å": 2.03}, "Mo": {"count": 7, "shortest_Å": 2.45, "mean_Å": 2.61}}, "charge_e": -0.46, "volume_Å³": 15.0, "moment_μB": 0.0}, "jump_Å": 3.92, "neighbours_left_behind": 7, "other_atoms_that_moved_over_1_Å": [], "band": [[0.0, 0.0], [0.4, 0.56], [1.2, 1.67], [1.9, 2.31], [2.7, 1.03], [3.1, 1.03], [3.9, 1.18]], "band's_warnings": ["neb_end_point"], "other_bands'_tops_eV": ["2.39"], "moved_with_spin": false, "rise_in_the_cell's_pressure_from_start_to_top_GPa": 0.77, "estimated_change_at_a_relaxed_volume_eV": {"barrier": 0.02}}}], "run_times": ["r²SCAN relaxations and elastic bands in our DFT code, for a hop into a vacancy, 4 runs (107 atoms): 26 to 34 s each on one H200.", "searches for lower electronic states, and single points in r²SCAN, PBEsol and RPBE, in our DFT code, 5 runs (107 to 108 atoms): 27 to 96 s each on one H200.", "a search for paths on the learned potential PET-MAD-S 1.6, 4 runs (107 atoms): 515 to 780 s each on 4 vCPUs (AMD EPYC).", "r²SCAN relaxations and elastic bands in our DFT code, for a hop into a vacancy, 4 runs (107 atoms): 28 to 46 s each on one H100.", "searches for lower electronic states, and single points in r²SCAN, PBEsol and RPBE, in our DFT code, 10 runs (107 to 108 atoms): 29 to 87 s each on one H100.", "r²SCAN relaxations in our DFT code, of a guest on the host's site, 4 runs (108 atoms): 209 to 226 s each on 8 vCPUs (AMD EPYC 9755).", "r²SCAN relaxation of an element's crystal in our DFT code, 2 runs (1 to 4 atoms): 9 to 27 s each on 8 vCPUs (AMD EPYC).", "PBEsol relaxation of an element's crystal in our DFT code, 2 runs (1 to 4 atoms): 7 to 21 s each on 8 vCPUs (AMD EPYC).", "RPBE relaxation of an element's crystal in our DFT code, 2 runs (1 to 4 atoms): 6 to 36 s each on 8 vCPUs (AMD EPYC)."]}